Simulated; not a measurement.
{"formula": "CdCN2", "space_group": "R-3m", "property": "point defect", "of": {"defect": "S on N's site"}, "method": {"name": "HSE06 supercell at one k-point, with the atoms held where r²SCAN left them after a search in PBEsol, and corrected for its size", "program": "VASP 6.6.1, with our DFT code for the band gap and the permittivities, and pydefect 0.10.1 for the correction", "known_error": "Twenty donors' levels were 0.13 eV from measured ones on average, but the eight deeper than 0.1 eV were 0.3 off and the worst 1.2."}, "notes": ["Charges from +1 to −1 were calculated, in a supercell of 64 atoms whose images lie 9.5 Å apart. There, at one mean-value k-point, away from Γ, VASP relaxed nine defect structures with PBEsol, and then, with r²SCAN, the best at each charge that the defect held. A relaxation stops, often at its first step in the second functional, once it is predicted to gain under 4 meV more in the first or 8 meV in the second, and that gain is counted. One that runs out of steps may have up to 50 meV left. The size correction (after Kumagai and Oba) uses a static permittivity of 8.1 to 16.9 by axis.", "Only the nearest neighbours are listed, so longer bonds may be left out.", "The remaining notes are on the crystal's structure and ground state.", "The gap in r²SCAN is typically 20 to 30% too narrow, by our tests."], "caution": "Some of these results are doubtful; see the notes after them.", "structure": {"cell": {"a": 3.547, "c": 14.549}, "sites": [["Cd", "3a", 0, 0, 0], ["C", "3b", 0, 0, 0.5], ["N", "6c", 0, 0, 0.4156]], "relaxed_in": "r²SCAN", "starting_structure": "a measured one from the Crystallography Open Database"}, "values": {"host_band_gap_eV": 3.63, "stable_charges": [1, -1], "transition_levels": [{"charges": "+1/-1", "above_valence_band_eV": 2.24, "below_conduction_band_eV": 1.39}]}, "ground_state": {"method": "r²SCAN", "program": "our DFT code", "energy_above_hull_meV_per_atom": 0, "magnetic_order": "none"}, "notes_on_the_results": {"notes": ["VASP then ran HSE06 on three of the defect's structures and on the perfect cell, with the atoms held. Those are the states that were stable in r²SCAN or might become so, and the hybrid hasn't tested any other charge. The valence-band top is the perfect cell's highest level, moved by r²SCAN's step from its k-point to the true top, and the gap of 3.6 eV is HSE06's by our DFT code.", "As the Fermi level rises through the gap, the defect's charge goes from +1 to −1. (+1/−1) lies 2.24 eV above the valence-band top and 1.39 eV below the conduction-band bottom. It takes more than one electron at once (negative U), and there the charge 0 lies 0.24 eV higher.", "Counting from the valence-band top, the study from r²SCAN's energies, in the same gap, has (+1/−1) at 2.18 eV.", "At a charge of +1, it has 1 C at 1.58 Å, where N had 1 C at 1.23 Å. At a charge of −1, it has 3 Cd at 2.37 to 2.48 Å, 1 C at 2.39 Å and 1 N at 2.83 Å, where N had 1 C at 1.23 Å, 3 Cd at 2.37 Å and 1 N at 2.46 Å, and one C atom has moved 1.1 Å away from the defect's site.", "At a charge of +1, HSE06 leaves a force of 1.1 eV/Å, net of any in the perfect cell, on an atom, so that state might gain up to some tenths of an eV by relaxing.", "At a charge of −1 at least one starting structure didn't settle, or rearranged the whole cell, and is left out.", "HSE06 often makes so wide a gap too narrow, by a few tenths of an eV or, in the widest, by over 2 eV, so levels may lie further from one edge or both than is given, and one just inside the true gap may be missed."]}, "run_times": {"this_property": ["Our DFT code, r²SCAN single point (4 atoms, 196 k-points): 4 s on 4 vCPUs (AMD EPYC).", "Our DFT code, HSE06 single point with band energies (4 atoms, 196 k-points, bands at 2 k-points): 13 s on 16 vCPUs (AMD EPYC).", "Our DFT code, r²SCAN single point with band energies (4 atoms, 320 k-points, bands at 4 k-points): 4 s on 4 vCPUs (AMD EPYC).", "Our DFT code, r²SCAN DFPT Γ-point phonons, permittivity and Born charges with their ground state (4 atoms, 320 k-points, further k-points of its own for the field's response): 14 s on 4 vCPUs (AMD EPYC).", "pydefect, finite-size charge corrections, 10 runs: 2 to 3 s each on 4 vCPUs, summing to 27 s.", "Its runs, timed or not, include those on the perfect crystal, and the semilocal search for the defect's structures."]}}